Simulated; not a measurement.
{"formula": "PdIn", "space_group": "Pm-3m", "property": "sound speeds, the Debye temperature, and rough estimates of the thermal conductivity", "method": {"name": "Christoffel's equation for sound, starting from the crystal as relaxed in revPBE", "program": "dft", "run_in": "revPBE", "by_quantity": ["Debye temperature, longitudinal speed of sound, transverse speed of sound: revPBE, from the elastic constants"], "in_general": "The elastic constants, from strained cells in the ground state's own method, give the speeds and the Debye temperature. Cahill's model gives the conductivity of a glass, and Slack's formula a rough one for the crystal, with no scattering calculated and the anharmonicity guessed from Poisson's ratio. In our test on 51 measured crystals, with r²SCAN's elastic constants, Slack's was typically off by a factor of 2.6, either way. The ground state's own program gives the stresses. Our own scripts fit the elastic constants to them, and apply the published formulas."}, "values": {"longitudinal_sound_speed_of_a_polycrystal_in_km/s": 3.68, "shear_sound_speed_of_a_polycrystal_in_km/s": 1.62, "Debye_mean_of_the_sound_speeds_in_km/s": 1.8, "highest_sound_speed_in_any_direction_in_km/s": 3.92, "lowest_sound_speed_in_any_direction_in_km/s": 1.19, "acoustic_impedance_of_a_polycrystal_in_MRayl": 36.7, "Debye_temperature_from_the_elastic_constants_in_K": 203, "least_lattice_thermal_conductivity_at_300_K_by_Cahill's_model_in_W/(m_K)": 0.53, "lattice_thermal_conductivity_at_300_K_by_Slack's_formula_in_W/(m_K)": null}, "structure": {"cell": {"a": 3.33}, "sites": [["Pd", "1a", 0, 0, 0], ["In", "1b", 0.5, 0.5, 0.5]], "relaxed_in": "revPBE", "starting_structure": "a calculated one from the Materials Project"}, "notes_on_the_results": {"notes": ["Sound, from the elastic constants by the DFT code's revPBE: in a polycrystal 3.68 km/s lengthwise and 1.62 in shear, from a bulk modulus of 100 GPa, a shear modulus of 26.1 GPa and a density of 9.95 g/cm³. Its acoustic impedance is 36.7 MRayl.", "The three waves' speeds in km/s are 3.46, 1.99 and 1.99 along a. Over all directions they range from 1.19 to 3.92.", "Debye temperature: 203 K, from a mean speed of 1.80 km/s, which is over the single crystal's directions and weights the slowest waves most.", "Cahill's model gives 0.53 W/(m K) at 300 K for the conductivity that its lattice would have as a glass, which is roughly the least that it could have.", "In revPBE it is a metal, whose electrons carry and scatter heat, so Slack's estimate is left out."]}, "run_times": {"this_calculation": ["revPBE relaxation in a fixed cell for the elastic constants, 2 runs (2 atoms, 25×25×25 k-mesh, 1 step): 5 to 9 s each on 16 vCPUs."]}}